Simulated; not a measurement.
{"formula": "Cu3As0.625Sb0.375Se4", "space_group": "I-42m", "property": "random alloy", "of": {"alloy": "Cu3As1-xSbxSe4", "x": 0.375}, "method": {"name": "r²SCAN on a special quasirandom cell of 128 atoms, at 0 K and without the entropy of mixing", "program": "The DFT code, and icet 4.0 for the arrangement", "known_error": "We have no test on such alloys, and in our tests on eight alloys of two metals, the mixing energy missed the measured or fitted one by 17 meV per atom on average, and by 48 in Cu–Au."}, "notes": ["In our tests two codes' mixing energies differed by up to 1.3 meV per atom, which here would be 0.04 eV in the interaction parameter.", "Neither end member was found to have moments, and the cell was calculated without spin.", "The distances are means over each shared site's 4 nearest atoms."], "values": {"mixing_energy_meV_per_atom": 1.4, "interaction_parameter_eV_per_shared_site": 0.048, "formation_energy_eV_per_atom": -0.207, "density_g_per_cm3": 5.69, "volume_Å3_per_atom": 21.86, "volume_above_vegards_law_percent": 0.0, "mean_nearest_neighbour_distances_Å": {"As–Se": 2.47, "Sb–Se": 2.59}}, "structure": {"cell": {"a": 5.602, "c": 11.145}, "sites": [["Cu", "2a", 0, 0, 0], ["Cu", "4d", 0, 0.5, 0.25], [{"As": 0.625, "Sb": 0.375}, "2b", 0, 0, 0.5], ["Se", "8i", 0.2413, 0.2413, 0.1308]], "relaxed_in": "r²SCAN", "starting_structure": "one between the relaxed Cu3AsSe4 and Cu3SbSe4, both begun in the structure of Cu3AsSe4, which is a calculated one from the Materials Project"}, "ground_state": {"method": "r²SCAN", "program": "dft", "energy_above_hull_meV_per_atom": 1}, "notes_on_the_results": {"notes": ["The mixing energy takes the end members on the cell's own k-points, and would be 1.5 meV per atom with them on their usual meshes. In our tests on small cells of metals, the k-points left errors of up to 4 meV per atom in the mixing energy.", "The structure is the supercell's average, in Cu3AsSe4's symmetry, and the atoms lie up to 0.09 Å from its sites. A learned potential took the relaxation's first steps, and DFT finished it.", "The formation energy is relative to fcc Cu, black As (not its usual form), rhombohedral Sb and trigonal Se."]}, "run_times": {"this_property": ["r²SCAN single point, 5 runs (8 atoms): from 17 s to 47 s (both of those: 200 k-points, spin-polarised, light settings) on 4 vCPUs, summing to 2.1 min.", "r²SCAN relaxation (8 atoms, 245 k-points, 3 steps): 28 s on 4 vCPUs (Intel Xeon Platinum 8488C).", "r²SCAN single point with band energies, 4 runs (8 atoms, 245 k-points): from 11 s (bands at 12 k-points) to 47 s (bands at 392 k-points) on 4 vCPUs, summing to 99 s.", "The learned potential PET-MAD, first guess at the structure, which DFT may not use (8 atoms): 13 s on 4 vCPUs (AMD EPYC).", "r²SCAN single point, 5 runs (8 atoms): from 9 s (200 k-points, light settings) to 22 s (600 k-points) on 4 vCPUs (AMD EPYC), summing to 75 s.", "r²SCAN single point, 3 runs: from 43 s (8 atoms, 960 k-points) to 13 min (128 atoms, 60 k-points) on 16 vCPUs (AMD EPYC), summing to 15 min.", "r²SCAN relaxation (8 atoms, 200 k-points, 3 steps): 15 s on 4 vCPUs (AMD EPYC).", "r²SCAN relaxation (128 atoms, 3×3×3 k-mesh, 4 steps): 10 min on 16 vCPUs (AMD EPYC).", "r²SCAN single point with band energies, 3 runs (8 atoms, 245 k-points): from 11 s (bands at 8 k-points) to 27 s (bands at 114 k-points) on 4 vCPUs (AMD EPYC), summing to 50 s.", "r²SCAN single point with band energies (8 atoms, 245 k-points, bands at 392 k-points): 23 s on 16 vCPUs (AMD EPYC).", "The learned potential PET-MAD, relaxations of the shaken end members, with the choice of their supercell, 2 runs: 78 s (96 atoms) and 79 s (128 atoms) on 4 vCPUs (AMD EPYC).", "HSE06 single point with band energies, 2 runs (8 atoms, bands at 2 k-points): 28 s (75 k-points) and 40 s (5×5×5 k-mesh) on 16 vCPUs (AMD EPYC).", "icet and the learned potential PET-MAD, search for a special quasirandom structure, and its relaxation to start DFT from (128 atoms): 55 s on 4 vCPUs (AMD EPYC).", "Together these used 7.8 vCPU-hours.", "Its runs, timed or not, include those on its pure end members."]}}